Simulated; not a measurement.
{"formula": "TlSrPuCl6", "space_group": "P-31c", "property": "orbital make-up of the electronic states", "method": {"name": "r²SCAN+U (U = 1 eV on Pu), with Löwdin's projections of the states", "program": "dft", "known_error": "We haven't tested it with a U on an f shell, and without a U another choice of orbitals often changes a share by 10 to 60% of itself, and typically moves a centre by 0.1 eV, or by 0.3 for an early metal's d and 0.7 for a metal's p."}, "notes": ["The DFT code projects the states on free atoms' orbitals, made orthogonal by Löwdin's method, and our own script averages over energy, so counts and shares are approximate.", "A shell's centre is the mean energy of the middle 80% of its filled states, over all its element's atoms, and its marks are the means around their 10% and 90% points. Its count includes its share of the bonds, so a formally empty shell has one too.", "Energies are from the valence-band top, and states are counted down to −12 eV, or −17 for Tl 6s, Tl 6p, Pu 6d and Cl 3p. A shell may have gaps between its marks, so its centre is a mean and needn't be a level. Weight in a distant band can pull a mark far out, and the centre too.", "The U lowers the filled states of the shell that it acts on and raises the empty ones, so these figures depend on its size.", "In reality the 5f states of Pu are much changed by spin–orbit coupling and by correlation, which are left out, so their figures are only a rough guide.", "The shares of the highest filled and the lowest empty state are means over any states that are degenerate with them. Those within 0.3 eV can differ, since a flatter band nearby can outweigh that state.", "The rest of the states lies in shells that aren't named, such as most elements' outer s, or in no orbital, as between the atoms. Most metals' empty p shells aren't projected on, so their neighbours' counts and shares take in part of that weight.", "The empty d shell of Sr is projected on for the shares, and not for the counts.", "The d shells of Sr and Pu are wide enough to take in part of the neighbours' states, so their weight in the filled states can be too high.", "These states are calculated without spin–orbit coupling, which would split Tl 6p.", "The remaining notes are on the crystal's structure and ground state.", "With spin–orbit coupling a gap in r²SCAN+U is usually too narrow, so it needn't be nearer the real one than the gap without.", "r²SCAN+U can choose the wrong magnetic order, or give one to a crystal that really has none."], "caution": "The crystal's structure or ground state is in some doubt; see the notes after the results.", "structure": {"cell": {"a": 7.465, "c": 12.991}, "sites": [["Tl", "2b", 0, 0, 0], ["Sr", "2c", "1/3", "2/3", 0.25], ["Pu", "2d", "2/3", "1/3", 0.25], ["Cl", "12i", 0.016, 0.373, 0.6336]], "relaxed_in": "r²SCAN+U (U = 1 eV on Pu)", "starting_structure": "a calculated one from the Alexandria database"}, "values": {"filled_shells": {"Tl 6s": {"electrons_per_atom": 2.0, "centre_eV": -3.77, "lower_mark_eV": -4.9, "upper_mark_eV": -1.4}, "Tl 6p": {"electrons_per_atom": 0.6, "centre_eV": null, "lower_mark_eV": null, "upper_mark_eV": -2.4}, "Pu 6d": {"electrons_per_atom": 1.8, "centre_eV": null, "lower_mark_eV": null, "upper_mark_eV": -2.6}, "Pu 5f": {"electrons_per_atom": 5.2, "centre_eV": -0.55, "lower_mark_eV": -2.3, "upper_mark_eV": 0.0}, "Cl 3p": {"electrons_per_atom": 5.5, "centre_eV": -2.68, "lower_mark_eV": -3.5, "upper_mark_eV": -1.9}}, "shares_within_0.3_eV_of_the_valence_band_top_percent": {"Pu 5f": 92, "Cl 3p": 7, "the rest": 1}, "shares_within_0.3_eV_of_the_conduction_band_bottom_percent": {"Pu 5f": 92, "Cl 3p": 5, "the rest": 1}, "shares_of_the_highest_filled_state_percent": {"Pu 5f": 98, "Cl 3p": 1}, "shares_of_the_lowest_empty_state_percent": {"Pu 5f": 93, "Cl 3p": 4, "Sr 4d": 1, "Tl 6p": 1, "the rest": 1}, "other_spins_edge_below_the_valence_band_top_eV": 1.07, "other_spins_edge_above_the_conduction_band_bottom_eV": 1.65, "top_and_bottom_have_opposite_spins": false}, "ground_state": {"method": "r²SCAN+U", "program": "dft", "energy_above_hull_meV_per_atom": 51, "magnetic_order": "ferromagnetic", "kind_of_order_is_decided_in_this_method": false}, "notes_on_the_results": {"notes": ["Part of Tl 6p lies far down, among the s bands, which pull its lower mark down to −14.7 eV, and can pull its centre too, which comes out at −5.15 eV, so neither is given as a value.", "Part of Pu 6d lies far down, among the s bands, which pull its lower mark down to −14.9 eV, and can pull its centre too, which comes out at −5.76 eV, so neither is given as a value.", "The remaining notes are on the crystal's structure and ground state.", "The ground state's moments on plutonium are the spins alone, without the orbital moments that spin–orbit coupling brings. The real moments on plutonium, and their order, may be quite different, or they may vanish.", "The magnetic order is undecided, since the lowest states are too close to rank with confidence. The spins lie 7.5 Å or more apart and hardly couple, so they would be paramagnetic at all but the lowest temperatures.", "An order of the f orbitals strains the crystal by up to 0.4% and shifts atoms by up to 0.02 Å, which is averaged out in the structure that is given.", "The electrons with a U may settle in several states, and this is the lowest that a search found in this cell."]}, "run_times": {"this_property": ["r²SCAN+U single point with density of states, 2 runs (18 atoms, 48 k-points, 405-point k-mesh for the density of states, spin-polarised): 3.5 to 3.9 min each on 16 vCPUs (Intel Xeon).", "Of these, the runs added for the analysis of the shells (methods run: r²SCAN+U) used 56 vCPU-minutes.", "Of these, the runs added for the analysis of the band edges (methods run: r²SCAN+U) used 63 vCPU-minutes.", "A calculation may also rest on runs that weren't added for it."]}}